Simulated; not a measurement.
{"formula": "LaSnF5", "space_group": "C2/c", "property": "band gap", "method": {"name": "HSE06, without phonons or spin–orbit coupling, but for the values that name the coupling", "program": "dft"}, "notes": ["The change that spin–orbit coupling makes to the gap is from HSE06 made self-consistent with it.", "Coordinates of k are in the reciprocal axes of the conventional cell."], "values": {"band_gap_eV": 5.14, "gap_type": "indirect", "valence_top_at": "zone-boundary point k = (1, 0, 0)", "conduction_bottom_at": "Γ", "least_direct_gap_eV": 5.2, "least_direct_gap_at": "zone-boundary point k = (1, 0, 0)", "band_gap_with_spin_orbit_eV": 5.12, "least_direct_gap_with_spin_orbit_eV": 5.18}, "structure": {"cell": {"a": 9.171, "b": 7.633, "c": 9.032, "beta": 109.49}, "sites": [["La", "4a", 0, 0, 0], ["Sn", "4e", 0, 0.4842, 0.25], ["F", "4e", 0, 0.9281, 0.25], ["F", "8f", 0.0502, 0.2868, 0.1126], ["F", "8f", 0.2407, 0.4288, 0.4067]], "relaxed_in": "r²SCAN", "starting_structure": "a calculated one from the Alexandria database"}, "ground_state": {"method": "r²SCAN", "program": "dft", "energy_above_hull_meV_per_atom": 151, "band_gap_eV": 4.41, "band_gap_with_spin_orbit_eV": 4.39, "magnetic_order": "none"}, "notes_on_the_results": {"on_the_method": {"known_error": "In our tests on ten ionic halides to which it gave 4 to 6 eV, HSE06 was 1.1 to 2.6 eV narrower than the measured band gap."}}, "run_times": {"this_property": ["HSE06 single point with band energies (14 atoms, 24 k-points, bands at 5 k-points): 11 s on 16 vCPUs (AMD EPYC).", "HSE06 single point (14 atoms, 16 k-points): 9 s on 16 vCPUs (AMD EPYC).", "HSE06+SOC single point (14 atoms, 16 k-points): 39 s on 16 vCPUs (AMD EPYC).", "Together these used 16 vCPU-minutes."]}}